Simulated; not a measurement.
{"formula": "Cd4Te3Se", "space_group": "R3m", "property": "point defect", "of": {"defect": "Te vacancy", "site": ["Te", "3a", 0, 0, 0.9364]}, "method": {"name": "HSE06 supercell at one k-point, with the atoms held where r²SCAN+rVV10 left them after a search in PBEsol, and corrected for its size", "program": "VASP 6.6.1, with our DFT code for the band gap and the permittivities, and pydefect 0.10.1 for the correction", "known_error": "Seven anion vacancies' levels were 0.5 eV from measured ones on average."}, "notes": ["Charges from +2 to −2 were calculated, in a supercell of 56 atoms whose images lie 12.0 Å apart. There, at one mean-value k-point, away from Γ, VASP relaxed 15 defect structures with PBEsol, and then, with r²SCAN+rVV10, the best at each charge that the defect held. A relaxation stops, often at its first step in the second functional, once it is predicted to gain under 4 meV more in the first or 8 meV in the second, and that gain is counted. One that runs out of steps may have up to 50 meV left. The size correction (after Kumagai and Oba) uses a static permittivity of 10.5 to 10.6 by axis. Of three sites it is on the one that is lowest at a charge of +2, by 0.04 and 0.05 eV in PBEsol. Its other charges were started only there, and on another site its levels may differ.", "The remaining notes are on the crystal's structure and ground state.", "Without spin–orbit coupling, a narrow gap in r²SCAN+rVV10 of a compound of Sb, Te, Hg or Tl can be too wide as well as too narrow.", "With spin–orbit coupling a gap in r²SCAN+rVV10 is usually too narrow, so it needn't be nearer the real one than the gap without."], "structure": {"cell": {"a": 4.536, "c": 44.43}, "sites": [["Cd", "3a", 0, 0, 0], ["Cd", "3a", 0, 0, 0.2473], ["Cd", "3a", 0, 0, 0.4948], ["Cd", "3a", 0, 0, 0.7424], ["Te", "3a", 0, 0, 0.184], ["Te", "3a", 0, 0, 0.4315], ["Te", "3a", 0, 0, 0.9364], ["Se", "3a", 0, 0, 0.6829]], "relaxed_in": "r²SCAN+rVV10", "starting_structure": "a calculated one from the Alexandria database"}, "values": {"host_band_gap_eV": 1.19, "stable_charges": [2, 0], "transition_levels": [{"charges": "+2/0", "above_valence_band_eV": 0.86, "below_conduction_band_eV": 0.33}]}, "ground_state": {"method": "r²SCAN+rVV10", "program": "our DFT code", "energy_above_hull_meV_per_atom": 14, "magnetic_order": "none"}, "notes_on_the_results": {"notes": ["VASP then ran HSE06 on five of the defect's structures and on the perfect cell, with the atoms held. Those are the states that were stable in r²SCAN or might become so, and the hybrid hasn't tested any other charge. The valence-band top is the perfect cell's highest level, moved by r²SCAN's step from its k-point to the true top, and the gap of 1.2 eV is HSE06's by our DFT code. These values leave out spin–orbit coupling, which narrows the ground state's gap by 0.26 eV.", "As the Fermi level rises through the gap, the defect's charge goes from +2 to 0. (+2/0) lies 0.86 eV above the valence-band top and 0.33 eV below the conduction-band bottom. It takes more than one electron at once (negative U), and there the charge +1 lies 0.28 eV higher by a hydrogen-like estimate. No negative state was found to be stable in the gap (though the crossing (0/−1) lies only 0.50 eV inside the conduction band).", "Counting from the valence-band top, the study from r²SCAN+rVV10's energies, in the same gap, has (+2/0) at 0.61 eV.", "At a charge of +2, its 4 nearest Cd (at first 2.81 Å away) move about 0.6 Å outwards. At a charge of 0, its 4 nearest Cd (at first 2.81 Å away) move by up to 0.5 Å outwards and 0.8 Å inwards.", "The remaining notes are on the crystal's structure and ground state.", "Another structure of this formula, one from the Materials Project in space group Pmm2, lies 6 meV per atom below the crystal."]}, "run_times": {"this_property": ["Our DFT code, r²SCAN single point, 2 runs (8 atoms): 11 s (49 k-points) and 16 s (128 k-points) on 4 vCPUs (AMD EPYC).", "Our DFT code, r²SCAN single point with band energies, 3 runs (8 atoms, 100 k-points): from 12 s (bands at 3 k-points) to 24 s (bands at 59 k-points) on 4 vCPUs, summing to 59 s.", "Our DFT code, HSE06 single point (8 atoms, 100 k-points): 95 s on 16 vCPUs (AMD EPYC).", "Our DFT code, r²SCAN DFPT Γ-point phonons, permittivity and Born charges with their ground state (8 atoms, 100 k-points, 675-point k-mesh for the density and further k-points of its own for the field's response): 1.9 min on 16 vCPUs (AMD EPYC).", "pydefect, finite-size charge corrections, 20 runs: 2 to 3 s each on 4 vCPUs, summing to 43 s.", "Its runs, timed or not, include those on the perfect crystal, and the semilocal search for the defect's structures."]}}